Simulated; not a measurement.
{"title": "Condensation, on hydroxylated α-Al₂O₃(0001), with 15.3 bridging OH per nm²: first LaCp₃ binds at O–H and loses Cp as CpH; then H₂O replaces the grafted group's Cp with OH, releasing CpH (twice); and in this step the grafted group loses OH as H₂O to another O–H", "sort": "condensation", "process": "Steps of this sort occur in a film's cross-linking during atomic layer deposition. These molecules and this surface are one of many combinations that were calculated for comparison, and need not be a working process.", "equation": "O–H* + O–La(OH)₂* → (O)₂La(OH)* + H₂O", "notation": "A star marks what is bound to the surface. The atoms before a grafted atom count the surface's hydrogens that its ligands have taken, and it may be bonded to more. Cp is cyclopentadienyl.", "surface": "hydroxylated α-Al₂O₃(0001), with 15.3 bridging OH per nm², carrying the product of O–H* + LaCp₃ → O–La(C₅H₅)₂* + CpH, and then of O–La(C₅H₅)₂* + H₂O → O–La(C₅H₅)(OH)* + CpH, and then of O–La(C₅H₅)(OH)* + H₂O → O–La(OH)₂* + CpH. Its La atom is bonded to one O and two OH of the face's own", "molecules": ["LaCp₃, tris(cyclopentadienyl)lanthanum", "H₂O, water"], "series": [{"series": "on several surfaces: first LaCp₃ binds at X–H and loses Cp as CpH; then H₂O replaces the grafted group's Cp with OH, releasing CpH (twice); and in this step the grafted group loses OH as H₂O to another X–H", "what_changes": "the surface", "here": "hydroxylated α-Al₂O₃(0001), with 15.3 bridging OH per nm²"}, {"series": "on hydroxylated α-Al₂O₃(0001), with 15.3 bridging OH per nm²: first M(C₅H₅)₃ binds at O–H and loses Cp as CpH; then H₂O replaces the grafted group's Cp with OH, releasing CpH (twice); and in this step the grafted group loses OH as H₂O to another O–H", "what_changes": "the central atom M", "here": "La"}], "method": {"slab": "The slab was cut from the bulk crystal, with 4 Al–O₃–Al layers, of which the lowest is held. Each outer Al was replaced by three H. Its back is bare and relaxed. The cell has r²SCAN+rVV10's own lattice constants. For this record DFT relaxed all but the 35 held atoms of the slab's 158 (Al₄₉LaH₂₂O₈₆), in a periodic cell of 12.58 by 12.58 Å at 120° (1.37 nm²) that is 22.5 Å high. Any DFT that went into making the slab beforehand, as for its lattice constants, was done in our DFT code, another plane-wave PAW code.", "dft": "Plane-wave PAW DFT in VASP 6.6.1, with a cutoff of 500 eV, the Γ point alone, Gaussian smearing of 0.01 eV and a dipole correction. Each gas is one molecule in a box, at the same cutoff. The PAW datasets are VASP's Al, H_GW, La_GW and O_GW_new, whose projectors are applied in real space on slabs. Structures were converged on r²SCAN+rVV10's own forces, to 0.03 eV/Å unless a doubt says otherwise, by our optimiser, in which a learned potential only chooses the next point, or for some of this step's minima by a preconditioned L-BFGS on DFT's forces alone. Each energy is then a single point from a fresh start, with its total moment held at a whole number. Where a closed shell on a slab had orbitals that polarise easily, or a narrow gap, a start with opposed moments was tried too, and a triplet if that won, if the gap was narrow or, in r²SCAN+rVV10, if one atom had filled and empty levels close together. A molecule with a small gap was tried at other total moments. Other methods began from r²SCAN+rVV10's moments, and on a slab kept an open shell's total. The lowest state is given, and that search can miss a lower one. The values in HSE06-D3(BJ), rev-vdW-DF2 and RPBE are such single points on r²SCAN+rVV10's structures, and not those methods' own minima or saddles. RPBE has no dispersion term, so can put a state that dispersion binds, as it does a large adsorbed molecule, far too high. Short launches in RPBE start each run, seed its spins, and print the charges of r²SCAN+rVV10's orbitals, which they then hold still. Their energies and forces, of which VASP can warn, aren't used.", "search": "Paths were searched with the potential PET-MAD (PET-MAD-S 1.6, learned from r²SCAN without spin), with D3(BJ) added. From 20 choices of reacting atoms it relaxed 206 poses with the bonds half made, tried to climb from 32 of them to saddles, and drove the bonds from 20 other starts, and found 39 paths, repeats included. The choices were of these sorts: at an OH bonded to two Al and one La, with that group's own hydrogen; at an OH bonded to two Al, with that group's own hydrogen; at an OH bonded to two Al and one La, with the proton of a neighbour, an OH bonded to two Al; at an OH bonded to two Al, with the proton of a neighbour, an OH bonded to two Al; at an OH bonded to two Al and one La, with the proton of a neighbour, an OH bonded to two Al and one La. A second learned potential made 160 further searches for saddles. 9 of the lowest paths were then tried in DFT. The record gives one that runs downhill from the gas if there is one, and otherwise the lowest, preferring those without side reactions. Each saddle has a negative curvature in DFT, and was followed down on both sides. A lower path, or another reaction altogether, may exist. For the product, DFT also began from a like step's form, with this step's elements put in and relaxed on a learned potential.", "zero_point_terms": "They are harmonic, from the vibrations of 14 atoms at and around the reacting bonds, with all the others held. Each is for r²SCAN+rVV10's own states, and needn't suit a method whose value is between others. DFT's are from central differences of 0.03 Å, which soften the turning of an X–H, so that a free H₂'s or HF's reads up to about 200i cm⁻¹. "}, "known_errors": ["This sort of step hasn't been checked against measurements. Where 17 of our saddles' energies from the gas were set against experiments, mostly for small molecules on silicon and metals, r²SCAN+rVV10 was off by 0.38 eV on average (70% of their mean size), and too low in 16. On the same structures the error was 0.30 eV (55%) in rev-vdW-DF2, 0.28 eV (51%) in RPBE. These checks, and any counts of repeated searches, are from calculations in our DFT code, another code. On our DFT code's structures for 81 cases, VASP's barriers and energies differed from that code's by a mean 0.016 eV in r²SCAN+rVV10 (1.4% of their mean size), by 0.009 eV or less in HSE06-D3(BJ) and RPBE (under 1%), and by 0.031 eV in rev-vdW-DF2 (3%). In the 38 quickest of 64 cases that were repeated whole, r²SCAN+rVV10's values differed by a median 0.013 eV (1%). But three of those searches ended with another path or site, and had values up to fourfold, or 1.5 eV, apart.", "In 97 random steps of this kind, searched with one potential, a second search with twice the tries found a path more than 0.1 eV lower, or one with no barrier, in 16, where barriers averaged 0.9 eV. Three slower ones hadn't ended, and neither search can find a mechanism that wasn't among its routes.", "In our DFT code, a finer k-mesh moved barriers and reaction energies by under 0.01 eV on average (under 1%), and by 0.17 eV at most.", "Energies are electronic ones, extrapolated to no smearing, with no zero-point, thermal or entropy terms and no spin–orbit coupling. They hold for this slab and coverage, and the slab's size wasn't varied for this case."], "reacting_bonds": {"site_and_mechanism": "at an OH bonded to two Al, with that group's own hydrogen", "bonds_to_form": ["H134–O153", "La152–O113"], "bonds_to_break": ["O113–H134"], "bonds_free_to_break_or_stay": ["La152–O153"]}, "outcome": "One saddle was found on the path. The path's largest rise is from the surface before the step to the products apart.", "values": [{"quantity": "barrier", "definition": "The energy of the saddle less that of the surface before the step.", "eV": {"r²SCAN+rVV10": 0.54, "HSE06-D3(BJ)": 0.61, "rev-vdW-DF2": 0.57, "RPBE": 0.65}, "agreement": "The slab's 3 methods with dispersion span 0.07 eV, or 13% of r²SCAN+rVV10's value.", "zero_point_term_to_add_eV": {"r²SCAN+rVV10": -0.06}}, {"quantity": "reverse barrier", "definition": "The energy of the saddle less that of the path's end.", "eV": {"r²SCAN+rVV10": 0.07, "HSE06-D3(BJ)": 0.09, "rev-vdW-DF2": 0.08, "RPBE": 0.1}, "agreement": "The slab's 3 methods with dispersion span 0.02 eV.", "zero_point_term_to_add_eV": {"r²SCAN+rVV10": -0.1}}, {"quantity": "largest rise", "definition": "Each method's own largest rise from one state to a later one, between the reactants and the products, among the states that it calculated. In r²SCAN+rVV10 it's from the surface before the step to the products apart.", "eV": {"r²SCAN+rVV10": 1.55, "HSE06-D3(BJ)": 1.53, "rev-vdW-DF2": 1.49, "RPBE": 1.14}, "agreement": "The slab's 3 methods with dispersion span 0.06 eV, or 4% of r²SCAN+rVV10's value.", "zero_point_term_to_add_eV": {"r²SCAN+rVV10": -0.06}}, {"quantity": "reaction energy", "definition": "The energy of the products apart less that of the surface before the step. It's negative where the step releases energy. The surface after was relaxed from this path's end, and may not be in its lowest form.", "eV": {"r²SCAN+rVV10": 1.55, "HSE06-D3(BJ)": 1.53, "rev-vdW-DF2": 1.49, "RPBE": 1.14}, "agreement": "The slab's 3 methods with dispersion agree on the sign, and span 0.06 eV, or 4% of r²SCAN+rVV10's value. RPBE, without dispersion, has the same sign as r²SCAN+rVV10.", "zero_point_term_to_add_eV": {"r²SCAN+rVV10": -0.06}}, {"quantity": "reaction energy to the lowest product found", "definition": "The same equation's energy, to the lowest product found, which DFT relaxed from a form that this or a like step had reached. This case's series take this value. Its route or site, before it relaxed: with the La in the next hollow, still on its first anchor. In it O113 is bonded to H134, Al109, Al99 and La152; O118 is bonded to H138, Al107, Al104 and La152; O132 is bonded to Al106, Al104 and La152; La152 is bonded to O132, O121, O153, O113 and O118; O153 is bonded to H155 and La152.", "eV": {"r²SCAN+rVV10": 1.1, "HSE06-D3(BJ)": 1.06, "rev-vdW-DF2": 1.09, "RPBE": 0.87}, "agreement": "The slab's 3 methods with dispersion agree on the sign, and span 0.04 eV, or 4% of r²SCAN+rVV10's value. RPBE, without dispersion, has the same sign as r²SCAN+rVV10."}, {"quantity": "reaction energy before anything leaves", "definition": "The energy of the path's end less that of the surface before the step.", "eV": {"r²SCAN+rVV10": 0.47, "HSE06-D3(BJ)": 0.52, "rev-vdW-DF2": 0.49, "RPBE": 0.55}, "agreement": "The slab's 3 methods with dispersion agree on the sign, and span 0.05 eV, or 11% of r²SCAN+rVV10's value. RPBE, without dispersion, has the same sign as r²SCAN+rVV10.", "zero_point_term_to_add_eV": {"r²SCAN+rVV10": 0.04}}, {"quantity": "desorption energy of what leaves", "definition": "The energy of the products apart less that of the path's end. It includes the surface's relaxation afterwards, and no barrier to it was searched for.", "eV": {"r²SCAN+rVV10": 1.08, "HSE06-D3(BJ)": 1.01, "rev-vdW-DF2": 1.0, "RPBE": 0.59}, "agreement": "The slab's 3 methods with dispersion agree on the sign, and span 0.08 eV, or 7% of r²SCAN+rVV10's value. RPBE, without dispersion, has the same sign as r²SCAN+rVV10.", "zero_point_term_to_add_eV": {"r²SCAN+rVV10": -0.09}}], "rate_constants": {"about": "log₁₀ of rates in s⁻¹ over one saddle at one site, by harmonic transition-state theory. Each takes its method's energies, and r²SCAN+rVV10's quantum vibrations of the atoms that the zero-point terms cover, with those under 50 cm⁻¹ raised to that. The spread is that of the methods with dispersion. It isn't the whole error, since tunnelling, other paths, anharmonic motion and the other atoms' entropy are left out. None is given where a barrier is too low for the theory, or from a molecule that the method binds by under 3kT. They haven't been checked against measurements, and aren't rates of growth or etching.", "tables": [{"of": "From the surface before the step over the saddle. The products lie above this saddle, so the whole step can be far slower.", "rates": [{"celsius": 100, "log10_per_second": {"r²SCAN+rVV10": 5.9, "HSE06-D3(BJ)": 5.0, "rev-vdW-DF2": 5.5, "RPBE": 4.4}, "spread_in_decades": 0.9}, {"celsius": 200, "log10_per_second": {"r²SCAN+rVV10": 7.3, "HSE06-D3(BJ)": 6.6, "rev-vdW-DF2": 7.0, "RPBE": 6.1}, "spread_in_decades": 0.7}, {"celsius": 300, "log10_per_second": {"r²SCAN+rVV10": 8.2, "HSE06-D3(BJ)": 7.6, "rev-vdW-DF2": 7.9, "RPBE": 7.2}, "spread_in_decades": 0.6}, {"celsius": 400, "log10_per_second": {"r²SCAN+rVV10": 8.8, "HSE06-D3(BJ)": 8.3, "rev-vdW-DF2": 8.6, "RPBE": 7.9}, "spread_in_decades": 0.5}]}]}, "notes": ["Where two minima follow each other on the path, the saddle between them wasn't located. They can differ in conformation or in bonding.", "HSE06-D3(BJ)'s exact exchange is on VASP's coarser grid (PRECFOCK = Fast). "], "states": {"about": "All of these are r²SCAN+rVV10's, unless a key names another method. An atom's number is its place in the cell, and a bonded neighbour is any atom within about 1.3 times the sum of the covalent radii, which at a saddle can be a mere contact. Energies count from the surface before the step, with any arriving gas far away. An imaginary wavenumber is from DFT's curvature along a direction that the optimiser's model gave, so its size is roughly a lower limit. Stiff vibrations are the harmonic ones above 1300 cm⁻¹, of the atoms around the reacting bonds alone. A slab's gap and edges are those of the whole thin slab at its k-points, surface states and underside included, so they aren't the material's own. Where a molecule has no bound empty level, its LUMO is a state of its box. The dipole is the whole cell's, and is positive where its positive end is on top. Bader's charges are from VASP's smooth valence density, in basins that critic2 found, and in tests lay up to 0.23 e from those of our DFT code (about 6% of Si's, and 10% of H's). ", "in_order": [{"state": "the surface before the step", "is": "a minimum", "energy_eV": 0.0, "lengths_Å": {"H134–O153": 1.99, "La152–O113": 3.52, "O113–H134": 0.97, "La152–O153": 2.25}, "stiff_vibrations_per_cm": [3475, 3496, 3571, 3844, 3852], "bonded_neighbours_Å": {"O113": "H134 0.97, Al109 1.80, Al99 1.92", "H134": "O113 0.97", "La152": "O121 2.17, O153 2.25, O156 2.27, O128 2.56, O114 2.62", "O153": "H155 0.96, La152 2.25"}, "bader_charges_e": {"O113": -1.52, "H134": 0.67, "La152": 2.19, "O153": -1.36}, "gap_eV": {"r²SCAN+rVV10": 4.58, "HSE06-D3(BJ)": 5.33}, "band_edges_from_the_vacuum_eV": {"r²SCAN+rVV10": {"highest_filled": -5.43, "lowest_empty": -0.85}, "HSE06-D3(BJ)": {"highest_filled": -6.2, "lowest_empty": -0.87}}, "dipole_e_Å": 0.9}, {"state": "the path's start", "is": "a minimum", "energy_eV": 0.0, "lengths_Å": {"H134–O153": 1.98, "La152–O113": 3.51, "O113–H134": 0.97, "La152–O153": 2.25}}, {"state": "the saddle", "is": "a saddle", "energy_eV": 0.54, "lengths_Å": {"H134–O153": 1.12, "La152–O113": 2.48, "O113–H134": 1.35, "La152–O153": 2.53}, "angles_deg": {"O113–H134–O153": 155, "La152–O153–H134": 74, "H134–O113–La152": 74, "O153–La152–O113": 57}, "imaginary_wavenumber_per_cm": 251, "stiff_vibrations_per_cm": [1850, 3526, 3627, 3843, 3856], "bonded_neighbours_Å": {"O113": "Al109 1.81, Al99 1.92, La152 2.48", "H134": "O153 1.12, La152 2.46", "La152": "O121 2.12, O156 2.21, O113 2.48, O153 2.53, O128 2.58, H134 2.46, H146 2.67", "O153": "H155 0.96, H134 1.12, La152 2.53"}, "bader_charges_e": {"O113": -1.52, "H134": 0.64, "La152": 2.2, "O153": -1.36}, "gap_eV": {"r²SCAN+rVV10": 4.59, "HSE06-D3(BJ)": 5.31}, "dipole_e_Å": 0.9, "other_bonds_since_the_reactants": "H146–La152 formed, and O114–La152 parted"}, {"state": "intermediate 1", "is": "a minimum", "energy_eV": 0.52, "lengths_Å": {"H134–O153": 1.01, "La152–O113": 2.35, "O113–H134": 1.67, "La152–O153": 2.67}, "other_bonds_since_the_reactants": "O132–La152 formed, and O114–La152 parted"}, {"state": "the path's end", "is": "a minimum", "energy_eV": 0.47, "lengths_Å": {"H134–O153": 1.0, "La152–O113": 2.25, "O113–H134": 2.31, "La152–O153": 2.79}, "stiff_vibrations_per_cm": [1616, 3058, 3564, 3659, 3815, 3853], "bonded_neighbours_Å": {"O113": "Al109 1.79, Al99 1.86, La152 2.25", "H134": "O153 1.00", "La152": "O121 2.16, O156 2.23, O113 2.25, O128 2.69, O153 2.79, O132 2.91, H146 2.51", "O153": "H155 0.96, H134 1.00, La152 2.79"}, "bader_charges_e": {"O113": -1.52, "H134": 0.69, "La152": 2.18, "O153": -1.32}, "gap_eV": {"r²SCAN+rVV10": 4.29, "HSE06-D3(BJ)": 4.97}, "dipole_e_Å": 1.02, "other_bonds_since_the_reactants": "O132–La152 formed, and O114–La152 parted"}, {"state": "the surface after the step", "is": "a minimum", "lengths_Å": {"La152–O113": 2.25}, "stiff_vibrations_per_cm": [3545, 3645, 3853], "bonded_neighbours_Å": {"O113": "Al109 1.81, Al99 1.90, La152 2.25", "La152": "O121 2.11, O156 2.22, O113 2.25, O128 2.62, O132 2.97, H146 2.53"}, "bader_charges_e": {"O113": -1.53, "La152": 2.13}, "gap_eV": {"r²SCAN+rVV10": 4.32, "HSE06-D3(BJ)": 4.99}, "band_edges_from_the_vacuum_eV": {"r²SCAN+rVV10": {"highest_filled": -5.17, "lowest_empty": -0.85}, "HSE06-D3(BJ)": {"highest_filled": -5.91, "lowest_empty": -0.92}}, "dipole_e_Å": 1.0, "other_bonds_since_the_reactants": "O132–La152 formed, and O114–La152 parted"}, {"state": "the leaving gas", "is": "a molecule of H₂O", "lengths_Å": {"H134–O153": 0.96}, "stiff_vibrations_per_cm": [1630, 3777, 3880], "bonded_neighbours_Å": {"H134": "O153 0.96", "O153": "H134 0.96, H155 0.96"}, "bader_charges_e": {"H134": 0.61, "O153": -1.23}, "homo_lumo_gap_eV": {"r²SCAN+rVV10": 7.2, "HSE06-D3(BJ)": 7.95}}]}, "structures": {"about": "Positions in Å of the reacting groups and the atoms that hold them, with the vacuum along +z. The slab is periodic in its plane, so two bonded atoms may be printed a cell apart. The minima and saddles are r²SCAN+rVV10's.", "the path's start": "Al99 2.70 0.52 11.42; Al109 3.58 3.12 11.70; O113 2.44 2.02 12.58; O114 1.55 6.68 12.65; O121 0.64 4.24 12.54; O128 3.18 4.68 12.61; O132 -0.42 1.55 12.61; H134 2.55 2.01 13.54; H146 0.33 2.18 12.60; La152 1.43 4.80 14.47; O153 2.36 2.92 15.29; H155 2.63 2.29 15.96; O156 -0.62 5.43 15.23", "the saddle": "Al99 2.70 0.54 11.44; Al109 3.59 3.09 11.70; O113 2.48 2.02 12.64; O114 1.57 6.64 12.63; O121 0.63 4.23 12.51; O128 3.18 4.61 12.66; O132 -0.37 1.55 12.59; H134 3.00 1.66 13.83; H146 0.38 2.13 12.36; La152 1.50 3.56 14.32; O153 3.12 1.70 14.94; H155 3.65 0.95 15.20; O156 -0.43 3.61 15.39", "the path's end": "Al99 2.68 0.55 11.41; Al109 3.58 3.08 11.69; O113 2.45 1.99 12.56; O114 1.58 6.65 12.62; O121 0.62 4.24 12.55; O128 3.16 4.57 12.69; O132 -0.33 1.56 12.57; H134 3.40 0.59 14.13; H146 0.39 2.11 12.20; La152 1.46 3.15 14.22; O153 2.94 0.90 14.96; H155 3.20 0.29 15.66; O156 -0.45 3.21 15.36"}, "run_times": ["search for the lowest product with the learned potential PET-MAD and D3(BJ), 4 runs (158 to 185 atoms): 531 to 1,467 s each on 16 vCPUs (AMD EPYC).", "first guesses at the step's saddles with the learned potential PET-MAD and D3(BJ), 4 runs (158 to 185 atoms): 612 to 1,000 s each on 16 vCPUs (AMD EPYC, Intel Xeon).", "relaxations with a learned potential, and not DFT, 4 runs (155 to 174 atoms): 18 to 49 s each on one shared H100.", "checks of the proposed structures with the learned potential PET-MAD and D3(BJ), 5 runs (158 to 185 atoms): 54 to 218 s each on 8 vCPUs (AMD EPYC, Intel Xeon).", "r²SCAN+rVV10 relaxation in VASP, with the learned potential PET-MAD choosing the steps, 23 runs (154 to 174 atoms): 407 to 1,716 s each on 32 vCPUs (AMD EPYC, Intel Xeon).", "r²SCAN+rVV10 single point in VASP, after a rough start in RPBE, 28 runs (154 to 174 atoms): 313 to 2,303 s each on 32 vCPUs (AMD EPYC, Intel Xeon).", "r²SCAN+rVV10 relaxation of a molecule in VASP, with the learned potential PET-MAD choosing the steps, 3 runs (3 to 31 atoms): 92 to 3,383 s each on 8 vCPUs (AMD EPYC, Intel Xeon).", "r²SCAN+rVV10 single point of a molecule in VASP, after a rough start in RPBE, 3 runs (3 to 31 atoms): 79 to 717 s each on 8 vCPUs (AMD EPYC, Intel Xeon).", "relaxations with the learned potential PET-MAD and D3(BJ), 4 runs (155 to 174 atoms): 127 to 294 s each on 16 vCPUs (AMD EPYC, Intel Xeon).", "search for the step's paths with the learned potential PET-MAD and D3(BJ) (158 atoms): 6,210 s on 16 vCPUs (AMD EPYC).", "searches for saddles and their ends with a learned potential, and not DFT, 3 runs (158 atoms): 22 to 185 s each on one shared H100.", "turning groups about their bonds, with no energies: 3 s on 4 vCPUs (AMD EPYC).", "r²SCAN+rVV10 search for saddles and their ends in VASP, with the learned potential PET-MAD choosing the steps (158 atoms): 20,577 s on 32 vCPUs (AMD EPYC).", "r²SCAN+rVV10 relaxation in VASP, by a preconditioned L-BFGS (155 atoms): 2,136 s on 32 vCPUs (AMD EPYC).", "rev-vdW-DF2 single point in VASP, after a rough start in RPBE, 5 runs (155 to 158 atoms): 482 to 782 s each on 16 vCPUs (AMD EPYC, Intel Xeon).", "RPBE single point in VASP, after a rough start in RPBE, 5 runs (155 to 158 atoms): 329 to 612 s each on 16 vCPUs (AMD EPYC, Intel Xeon).", "HSE06-D3(BJ) single point in VASP, after a rough start in RPBE, 5 runs (155 to 158 atoms): 1,184 to 5,097 s each on 32 vCPUs (AMD EPYC, Intel Xeon).", "rev-vdW-DF2 single point of a molecule in VASP, after a rough start in RPBE (3 atoms): 37 s on 8 vCPUs (Intel Xeon).", "RPBE single point of a molecule in VASP, after a rough start in RPBE (3 atoms): 19 s on 8 vCPUs (Intel Xeon).", "HSE06-D3(BJ) single point of a molecule in VASP, after a rough start in RPBE (3 atoms): 28 s on 8 vCPUs (Intel Xeon).", "r²SCAN+rVV10 force constants by finite differences in VASP, 4 runs (155 to 158 atoms): 6,936 to 10,806 s each on 32 vCPUs (AMD EPYC, Intel Xeon).", "r²SCAN+rVV10 force constants by finite differences in VASP (3 atoms): 405 s on 8 vCPUs (Intel Xeon)."]}